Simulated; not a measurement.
{"formula": "YBiO4", "space_group": "C2/c", "property": "Seebeck coefficient against doping and temperature", "of": {"carriers": "holes"}, "method": {"name": "Boltzmann equation at a constant relaxation time, on HSE06's bands with spin–orbit coupling, as our own script fitted them to its levels and r²SCAN's", "program": "The DFT code and BoltzTraP2 26.3.1"}, "notes": ["BoltzTraP2 interpolated the bands from 181 k-points that symmetry leaves distinct, and misses further points near the edges by about 3 meV.", "Each mass is that of one parabolic band with as many holes and the same conductivity or Seebeck coefficient.", "The values without an axis are for grains of all orientations side by side. In so low a symmetry the axes are the conductivity's principal ones, which are found anew at each doping and temperature.", "While one sign of carrier conducts, the coefficient depends on how the relaxation time changes with energy, and not on its length. The second set of values has scattering in proportion to the density of states, which in doped crystals missed measurements by more, nearly always falling short, and sometimes had the wrong sign.", "Doping only moves the Fermi level in the static crystal's bands, which is crude at 10²¹ per cm³. Phonon drag and polarons are left out, and whether the crystal can be so doped or so heated isn't calculated.", "The remaining notes are on the crystal's structure and ground state.", "The gap in r²SCAN is typically 20 to 30% too narrow, by our tests."], "caution": "Some of these results are doubtful; see the notes after them.", "structure": {"cell": {"a": 7.217, "b": 11.112, "c": 5.237, "beta": 131.08}, "sites": [["Y", "4e", 0, 0.1353, 0.25], ["Bi", "4e", 0, 0.6034, 0.25], ["O", "8f", 0.1755, 0.2822, 0.6691], ["O", "8f", 0.2466, 0.4721, 0.2342]], "relaxed_in": "r²SCAN", "starting_structure": "a calculated one from the Open Quantum Materials Database"}, "values": {"net_doping_per_cm3": [1e+18, 1e+19, 1e+20, 1e+21], "seebeck_coefficient_microvolt_per_K": {"300 K": [677, 479, 285, 120], "600 K": [786, 587, 390, 206], "900 K": [848, 650, 452, 260]}, "seebeck_coefficient_with_scattering_by_density_of_states_microvolt_per_K": {"300 K": [610, 412, 221, 59], "600 K": [704, 506, 310, 125], "900 K": [768, 570, 373, 183]}, "seebeck_coefficient_by_axis_microvolt_per_K": {"best conducting": {"300 K": [682, 484, 290, 120], "600 K": [771, 573, 376, 185], "900 K": [826, 628, 430, 236]}, "second": {"300 K": [669, 471, 276, 106], "600 K": [818, 620, 424, 243], "900 K": [871, 673, 475, 281]}, "third": {"300 K": [677, 479, 286, 138], "600 K": [773, 574, 378, 196], "900 K": [850, 652, 454, 266]}}, "conductivity_over_relaxation_time_1e18_per_ohm_m_s": {"300 K": [0.0071, 0.071, 0.71, 6.6], "600 K": [0.0059, 0.059, 0.58, 5.4], "900 K": [0.0047, 0.047, 0.47, 4.5]}, "conductivity_over_relaxation_time_by_axis_1e18_per_ohm_m_s": {"best conducting": {"300 K": [0.0093, 0.093, 0.93, 9.2], "600 K": [0.0075, 0.075, 0.75, 6.8], "900 K": [0.0055, 0.055, 0.55, 5.1]}, "second": {"300 K": [0.0067, 0.067, 0.66, 5.6], "600 K": [0.0052, 0.052, 0.51, 5.1], "900 K": [0.0048, 0.048, 0.48, 4.7]}, "third": {"300 K": [0.0054, 0.054, 0.54, 4.9], "600 K": [0.005, 0.05, 0.49, 4.4], "900 K": [0.0039, 0.039, 0.38, 3.6]}}, "fermi_level_below_the_valence_band_top_eV": {"300 K": [-0.14, -0.08, -0.01, 0.08], "600 K": [-0.34, -0.22, -0.1, 0.04], "900 K": [-0.57, -0.39, -0.21, -0.03]}, "conductivity_mass_in_electron_masses": {"300 K": [3.9, 4.0, 4.0, 4.3], "600 K": [4.8, 4.8, 4.8, 5.2], "900 K": [6.0, 6.0, 6.0, 6.3]}, "seebeck_mass_in_electron_masses": {"300 K": [4.1, 4.1, 4.2, 4.5], "600 K": [4.8, 4.8, 4.8, 5.1], "900 K": [5.2, 5.2, 5.2, 5.3]}, "highest_power_factor_over_relaxation_time_1e10_W_per_m_K2_s": {"300 K": 9.5, "600 K": 23, "900 K": 30}, "doping_at_that_power_factor_per_cm3": {"300 K": 1e+21, "600 K": 1e+21, "900 K": 1e+21}, "seebeck_coefficient_at_that_power_factor_microvolt_per_K": {"300 K": 120, "600 K": 206, "900 K": 260}, "gap_of_these_bands_eV": 2.27}, "ground_state": {"method": "r²SCAN", "program": "dft", "energy_above_hull_meV_per_atom": 0, "magnetic_order": "none"}, "notes_on_the_results": {"notes": ["The bands are r²SCAN's, corrected by a fit to HSE06's own levels at 56 k-points. Near the edges the fit misses a point that is left out of it by about 9 meV, on average.", "The bands have a gap of 2.27 eV, against a gap of 1.26 eV in r²SCAN with spin–orbit coupling.", "Within 0.3 eV of their top, the valence bands have maxima at the zone-boundary point k = (0, 1, 0) (one valley), at a point near k = (0.33, 0, −0.31) (2 valleys, 0.25 eV lower) and at the zone-boundary point k = (0.5, 0.5, 0) (one valley, 0.26 eV lower). Here k is in the reciprocal axes of the conventional cell. Valleys with a barrier of under 15 meV between them count as one.", "The highest power factor is sought among the dopings of 10¹⁷ to 10²¹ per cm³ that give the coefficient the carriers' own sign, and leave the Fermi level within 0.5 eV of the gap. At 300, 600 and 900 K it is still rising at one of those limits."], "on_the_method": {"known_error": "In our only tests with gaps over 1 eV in r²SCAN, on three oxides and TiCoSb, whose gaps reach 2.2 eV, it fell short of all 14 measured coefficients, typically by a third."}}, "run_times": {"this_property": ["r²SCAN+SOC single point with band energies, 5 runs (12 atoms, 60 k-points): from 11 s (bands at 14 k-points) to 23 s (bands at 120 k-points) on 16 vCPUs (AMD EPYC), summing to 77 s.", "Gaussian-process model of a hybrid's correction to the bands, 4 runs: 1 to 2 s each on 4 vCPUs (AMD EPYC), summing to 5 s.", "HSE06+SOC single point with band energies, 3 runs (12 atoms, 36 k-points, light settings): from 73 s (bands at 12 k-points) to 1.8 min (bands at 18 k-points) on 16 vCPUs (AMD EPYC), summing to 4.6 min.", "BoltzTraP2, band interpolation and Boltzmann transport (12 atoms, 12 bands, 181 irreducible k-points): 5 s on 4 vCPUs (AMD EPYC).", "BoltzTraP2, band interpolation and search for valleys (12 atoms, 12 bands, 181 irreducible k-points): 2 s on 4 vCPUs (AMD EPYC).", "Together these used 95 vCPU-minutes."]}}